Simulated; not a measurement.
{"formula": "PdAu2Bi4", "space_group": "C2/m", "property": "optical response and colour of a metal", "method": {"name": "r²SCAN+rVV10", "program": "dft", "known_error": "In our tests on 21 metals, its reflectance near 633 nm missed the measured one by 4 percentage points in the median, but by 19 to 28 in copper, TiN and AuAl₂, and in an earlier test by 38 in VN."}, "notes": ["The spectrum is that of independent particles, without local fields or spin–orbit coupling. The free electrons' damping isn't calculated, but taken as 0.1 eV. The transitions between bands are smeared by 0.1 eV, and their lifetimes, which would smooth peaks and dips, are left out.", "A reflectance is a flat surface's at normal incidence, and the colour is that of its mirror reflection in daylight. They and ε are means over polarisations. The film is free-standing and has that mean ε, and the sunlight is AM1.5G. The sphere is far smaller than the wavelength, and a value for a range is a mean over photon energy.", "r²SCAN+rVV10 puts the filled d bands of Au too high, so any transitions from them begin too low, in a true metal by some tenths of an eV.", "The lowest plasmon is taken as the first energy at which ε₁ rises through zero with an ε₂ under 2, or under 5 if that zero is sharp. The strongest peak of energy loss can lie far higher. Over 8 eV ε₁ often grazes zero, so the plasmon can be many eV wide, and another zero could have counted. Its energy hasn't been tested against measurement."], "structure": {"cell": {"a": 13.263, "b": 4.356, "c": 7.462, "beta": 123.54}, "sites": [["Pd", "2a", 0, 0, 0], ["Au", "4i", 0.2579, 0, 0.2708], ["Bi", "4i", 0.1098, 0, 0.4562], ["Bi", "4i", 0.3766, 0, 0.0404]], "relaxed_in": "r²SCAN+rVV10", "starting_structure": "a calculated one from the Alexandria database"}, "values": {"unscreened_plasma_energy_of_free_electrons_eV": 6.25, "least_unscreened_plasma_energy_over_polarisations_eV": 4.86, "polarisation_of_plasmon_and_onset": "in the direction in which the crystal conducts best", "lowest_plasmon_eV": 10.61, "interband_onset_eV": null, "reflectance_percent": {"450 nm": 65, "550 nm": 75, "633 nm": 78, "650 nm": 78}, "permittivity_at_633_nm": {"ε1": -21, "ε2": 17}, "interband_ε2": {"0.5 eV": 119, "0.75 eV": 81, "1 eV": 54, "1.25 eV": 38, "1.5 eV": 29, "2 eV": 16, "3 eV": 10, "5 eV": 4.5}, "plasmonic_quality_−ε1/ε2_at_633_nm": 1.2, "colour_CIELAB": {"L*": 89, "a*": -1, "b*": 7, "C*": 7}, "sunlight_absorbed_by_an_opaque_piece_percent": 23, "daylight_through_a_10_nm_film_percent": 24, "width_of_hyperbolic_range_eV": 0.0, "absorption_of_a_small_sphere_in_water_um2_per_um3": {"400 to 700 nm": 15, "700 to 1350 nm": 2.3}, "mean_interband_ε2_from_800_to_2500_nm": 59}, "ground_state": {"method": "r²SCAN+rVV10", "program": "dft", "energy_above_hull_meV_per_atom": 14, "magnetic_order": "none"}, "notes_on_the_results": {"notes": ["The free electrons' plasma energy is 6.25 eV (7.1 at 27° from a, 6.6 along b and 4.9 at 60° from c). The plasmon is given for light polarised in the direction in which the crystal conducts best. With the transitions between bands, the lowest plasmon lies at 10.61 eV, where that polarisation's ε₁ rises through zero and ε₂, with the free electrons' part, is 1.5.", "For light polarised in the direction in which the crystal conducts best, the ε₂ of the transitions between bands is already over 1 at 0.3 eV, the lowest energy that is looked at, so no onset is given. A clear window, in which it stays under 1 just above the plasmon, is looked for only where the plasmon lies under 5 eV.", "At 633 nm, depending on the polarisation, the reflectance runs from 74 to 81%, a contrast of 7 points.", "The absorption of a small sphere of it in water has no strong, clear peak between 0.5 and 5 eV, but rises to 104 μm² per μm³ by 5 eV. The sphere's plasmon needs ε₁ near −3.5 and a small ε₂."]}, "run_times": {"this_property": ["r²SCAN+rVV10 single point with independent-particle optics (7 atoms, 320 k-points, 80-point k-mesh for the optics, 114 bands, k·p interpolation between the k-points): 27 s on 16 vCPUs (AMD EPYC)."]}}